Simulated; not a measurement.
{"formula": "NaBiSn2S4", "space_group": "Fmm2", "property": "optical response and colour of a metal", "method": {"name": "r²SCAN", "program": "dft", "known_error": "In our tests on 21 metals, its reflectance near 633 nm missed the measured one by 4 percentage points in the median, but by 19 to 28 in copper, TiN and AuAl₂, and in an earlier test by 38 in VN."}, "notes": ["The spectrum is that of independent particles, without local fields or spin–orbit coupling. The free electrons' damping isn't calculated, but taken as 0.1 eV. The transitions between bands are smeared by 0.1 eV, and their lifetimes, which would smooth peaks and dips, are left out.", "A reflectance is a flat surface's at normal incidence, and the colour is that of its mirror reflection in daylight. They and ε are means over polarisations. The film is free-standing and has that mean ε, and the sunlight is AM1.5G. The sphere is far smaller than the wavelength, and a value for a range is a mean over photon energy."], "caution": "Some of these results are doubtful; see the notes after them.", "values": {"unscreened_plasma_energy_of_free_electrons_eV": null, "polarisation_of_plasmon_and_onset": "none, as they are those of the mean ε", "lowest_plasmon_eV": null, "interband_onset_eV": null, "reflectance_percent": {"450 nm": 46, "550 nm": 43, "633 nm": 41, "650 nm": 41}, "permittivity_at_633_nm": {"ε1": 15, "ε2": 12}, "interband_ε2": {"0.5 eV": 4.4, "0.75 eV": 5.0, "1 eV": 6.1, "1.25 eV": 8.1, "1.5 eV": 9.1, "2 eV": 12, "3 eV": 16, "5 eV": 6.4}, "colour_CIELAB": {"L*": 72, "a*": 0, "b*": -3, "C*": 3}, "sunlight_absorbed_by_an_opaque_piece_percent": 58, "daylight_through_a_10_nm_film_percent": 28, "width_of_hyperbolic_range_eV": 0.0, "absorption_of_a_small_sphere_in_water_um2_per_um3": {"400 to 700 nm": 9.3, "700 to 1350 nm": 2.5}, "mean_interband_ε2_from_800_to_2500_nm": 6.7}, "structure": {"cell": {"a": 8.14, "b": 11.645, "c": 8.323}, "sites": [["Na", "4a", 0, 0, 0], ["Bi", "4a", 0, 0, 0.4775], ["Sn", "8b", 0.25, 0.25, 0.2456], ["S", "8c", 0, 0.2419, 0.5262], ["S", "8d", 0.2382, 0, 0.2627]], "relaxed_in": "r²SCAN", "starting_structure": "a calculated one from the Alexandria database"}, "ground_state": {"method": "r²SCAN", "program": "dft", "energy_above_hull_meV_per_atom": 56, "magnetic_order": "none"}, "notes_on_the_results": {"notes": ["In this method it is a semimetal, whose few free carriers depend on how the Fermi level is smeared. Their plasma energy comes out about 0.3 eV, which is too rough to count as a value, and the plasmon gets none either.", "Up to 8 eV, the mean ε₂ of the transitions between bands has local peaks of 17 at 2.8 eV and 16 at 3.6 eV. It is already over 1 at 0.3 eV, the lowest energy that is looked at, so no onset is given.", "At 633 nm, depending on the polarisation, it reflects 41% along a, 43% along b and 40% along c, a contrast of 3 points.", "The absorption of a small sphere of it in water has no strong, clear peak between 0.5 and 5 eV, but rises to 82 μm² per μm³ by 5 eV. The sphere's plasmon needs ε₁ near −3.5 and a small ε₂.", "From 7.16 eV to 8 eV, the highest that is looked at, ε₁ is negative for one polarisation and positive for another, and that is the widest of several such stretches. But to count as hyperbolic it has to be larger in size than ε₂ in both, and no such range is 0.05 eV wide. Within that stretch it comes nearest at 7.44 eV, where ε is 0.42 + 3.3i along a, −1.4 + 3.2i along b and 1.0 + 3.4i along c.", "The remaining notes are on the crystal's structure and ground state.", "The ground state's bands, in r²SCAN, touch or overlap only slightly, and that functional can close a real gap.", "Spin–orbit coupling takes the ground state's density of states at the Fermi level from 0.02 to 0.06 per eV per atom."]}, "run_times": {"this_property": ["r²SCAN single point with independent-particle optics (8 atoms, 192 k-points, 48-point k-mesh for the optics, 94 bands, k·p interpolation between the k-points): 63 s on 4 vCPUs (Intel Xeon)."]}}